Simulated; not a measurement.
{"kind": "the pinning of a ferroelectric domain wall by a point defect", "material": "AlN", "phase": "wurtzite (P6₃mc), whose non-polar parent has flat hexagonal layers. That phase is assumed, and needn't be the stable one, nor switch in practice", "condition": "on its own relaxed lattice", "wall": "180° wall on (21-30), an IDB* with a kink every 2½ cells, whose step moves those kinks", "defect": "Y in place of Al, neutral", "site": "at (0.333, 0.667, 0) of the non-polar parent's cell", "method": "Plane-wave PAW DFT at 0 K, with no applied field and no zero-point energy, in our DFT code, whose builds are named with the runs below. The main method is r²SCAN+rVV10, on whose forces the structures were relaxed. The periodic cell has 216 sites and two walls, and is 27 Å long. Its vectors are held at the clean cell's, midway through a step. The defect repeats every 8.2 Å along the wall, one to 82 Å², and every energy is for that area. One wall was put at 8 places, 1.0 Å apart. At each, the defect began on its own site, wherever the switching had carried that, and its diffusion wasn't searched. Deep in a domain the defect lies 8.5 Å or more from either wall. Each time DFT relaxed it, the learned potential PET-MAD then relaxed 11 shaken copies, and DFT tried the lowest other forms that it found, and those from the wall's other places, if any. A wall's stated distance leaves out any slide or lean of under a fifth of a step. At its lowest place, the host's moves and any empty site count from a clean cell whose wall lies only about there, which can shift them by 0.1 Å or more. A climbing elastic band joins each place to the next. It began on the clean wall's path, and on another too where PET-MAD found a lower one from other orders of the moving rows. The values in r²SCAN, PBEsol, LDA and HSE06 are single points on the main method's structures, stretched to each one's own lattice, which tend to agree better than separate relaxations would. Our DFT code's energies are on a shifted 2×2×1 k-mesh, at a cutoff of 540 eV (510 in HSE06). Its search for lower electronic states was on for each of those points, which were closed shells, without spin.", "numerical_checks": "For 55 cases in AlN, GaN and ZnO, a cell of 1.5 or 2 times the area, with longer columns, changed 54 bindings by 0.012 eV on average (7% of their mean size, and 0.15 eV at most, though some under 0.04 eV rose by half or more), and one by 0.22 eV, or 46% (GaN's N vacancy with a charge of +3, which took another form in the wider cell). But the barrier through the defect, less the clean wall's, fell in 46 of the 47 that have one, on average by about 100% of its mean size, and in nine enough to change its sign. For three defects in PbTiO₃, at 2.25 times the area, those two changes were 27% and 87%. For six at HfO₂'s Pbca wall, at twice the area, they were 7% and 104%, and for a charged vacancy the second changed sign. At another of HfO₂'s (010) walls three bindings fell by 8 to 38%, most for a charged vacancy that had held the wall partway through a step. So barriers, and such bindings, hold only for the cell that is named. Other walls of fluorites, and the niobates, hadn't been compared so. In 16 cases VASP's bindings on the same structures differed by 4% on average. Three times as many shaken copies changed none of 15 defects in AlN, HfO₂ and PbTiO₃ by over 1 meV, but shakes can miss a lower form altogether. Only fluorites can have had such starts, and the method says if they did. ", "series": ["The 180° wall on (21-30), an IDB* with a kink every 2½ cells, whose step moves those kinks, in AlN, on its own relaxed lattice, with a defect at (0.333, 0.667, 0) of the non-polar parent's cell, in a supercell of 216 sites, changing the defect", "The 180° wall on (21-30), an IDB* with a kink every 2½ cells, whose step moves those kinks, in AlN, with Y in place of Al, neutral, at (0.333, 0.667, 0) of the non-polar parent's cell, changing the biaxial strain", "The 180° wall on (21-30), an IDB* with a kink every 2½ cells, whose step moves those kinks, in AlN, with Y in place of Al, neutral, at (0.333, 0.667, 0) of the non-polar parent's cell, changing the cell's width"], "lab_check": "No measured barrier or binding energy was found, nor any directly measured wall energy, so those are unchecked. The main method met five of six marks on walls' structure and gap, which were set beforehand. At GaN's (10-10) wall one domain's Ga layers lie 7.5 pm along c from the other's N layers, against a measured 8 ± 1 (7% less), and the wall expands by 4.7 pm, against 0 ± 4, which is the miss (1.7% of the planes' spacing; Labat et al., doi:10.1021/acsnano.5b03857). That plane is lower than (11-20), as is seen. The gap there is unchanged within 0.4%, where luminescence suggests a fall of 0.55% (arXiv:1607.04036). That met its mark only barely, so small changes of a gap shouldn't be trusted. In GaN with 31% Sc, the steps between facing columns are 2% larger for the metals, and 15% smaller for N, than those imaged in a film that its authors modelled at that share (arXiv:2312.08645).", "frame": "The wall lies in the xy plane, with the domain A above it and B below, and a step moves it upwards, so that B grows. From the non-polar parent, A's cations are shifted against its anions towards +x, and B's towards −x, and at a 90° wall both towards +z as well. A row is a line of atoms along x.", "meanings": "The binding energy is how far the lowest of the wall's places lies below the defect deep in the domain that it prefers. It's about zero or negative for a defect that repels the wall. The highest climb is the largest rise from any place to a later one as the wall passes, where steps beyond those calculated are taken to have the clean barrier.", "binding_energy_eV": {"r²SCAN+rVV10": 0.071, "r²SCAN": 0.062, "PBEsol": 0.088, "LDA": 0.092, "HSE06": 0.082}, "energy_deep_in_B_less_that_deep_in_A_eV": {"r²SCAN+rVV10": 0.0, "r²SCAN": 0.0, "PBEsol": 0.0, "LDA": 0.0, "HSE06": 0.0}, "clean_wall's_barrier_eV": {"r²SCAN+rVV10": 1.025, "r²SCAN": 1.027, "PBEsol": 0.94, "LDA": 0.976, "HSE06": 1.011}, "barrier_of_the_step_through_the_defect_upwards_and_downwards_eV": {"r²SCAN+rVV10": [0.795, 0.827], "r²SCAN": [0.805, 0.837], "PBEsol": [0.722, 0.752], "LDA": [0.748, 0.779], "HSE06": [0.791, 0.823]}, "highest_climb_to_pass_the_defect_upwards_and_downwards_eV": {"r²SCAN+rVV10": [1.198, 1.181], "r²SCAN": [1.189, 1.178], "PBEsol": [1.118, 1.086], "LDA": [1.161, 1.128], "HSE06": [1.191, 1.167]}, "agreement": "The methods agree on the sign of the defect's binding energy to the wall, and span 33% of the largest value. The methods agree on the sign of the barrier of the step through the defect, as the mean of its two directions, less the clean wall's, and span 5% of the largest value. The methods agree on the sign of the highest climb to pass the defect, in the harder direction, less the clean wall's barrier, and span 12% of the largest value.", "as_the_wall_passes": {"states": ["defect deep in A", "wall 3.4 Å below the defect", "top of band 1", "wall 2.4 Å below the defect", "top of band 2", "wall 1.4 Å below the defect", "top of band 3", "wall 0.3 Å below the defect", "top of band 4", "wall 0.7 Å above the defect", "top of band 5", "wall 1.7 Å above the defect", "top of band 6", "wall 2.7 Å above the defect", "top of band 7", "wall 3.7 Å above the defect", "defect deep in B"], "energies_eV": {"r²SCAN+rVV10": [0.0, -0.052, 1.005, 0.055, 1.11, -0.071, 0.957, -0.013, 0.782, -0.046, 1.091, 0.074, 1.127, 0.077, 1.068, -0.027, 0.0], "r²SCAN": [0.0, -0.052, 1.004, 0.054, 1.116, -0.062, 0.969, -0.003, 0.803, -0.035, 1.096, 0.074, 1.128, 0.075, 1.07, -0.027, 0.0], "PBEsol": [0.0, -0.04, 0.926, 0.046, 0.997, -0.088, 0.853, -0.043, 0.678, -0.074, 0.972, 0.057, 1.029, 0.062, 0.971, -0.021, 0.0], "LDA": [0.0, -0.042, 0.963, 0.049, 1.035, -0.092, 0.885, -0.045, 0.703, -0.076, 1.012, 0.061, 1.069, 0.066, 1.01, -0.022, 0.0], "HSE06": [0.0, -0.046, 0.989, 0.05, 1.085, -0.082, 0.933, -0.026, 0.764, -0.059, 1.06, 0.066, 1.109, 0.069, 1.046, -0.024, 0.0]}}, "in_r²SCAN+rVV10": {"clean_wall_energy_mJ_per_m2": 292, "single_domain": {"lattice_Å": {"a": 3.104, "c": 4.973}, "change_of_polarisation_as_the_wall_passes_by_Berry_phases_µC_per_cm2": 269.7}, "deep_in_A": {"Y in place of Al": {"distances_to_the_nearest_counter_ions_Å": [2.16, 2.16, 2.16, 2.21, 2.91], "Bader_charge": 1.97}, "furthest_move_of_a_host_atom": "N, by 0.31 Å"}, "deep_in_B": {"Y in place of Al": {"distances_to_the_nearest_counter_ions_Å": [2.16, 2.16, 2.16, 2.21, 2.91], "Bader_charge": 1.97}, "furthest_move_of_a_host_atom": "N, by 0.31 Å"}, "at_the_lowest_of_the_wall's_places": {"Y in place of Al": {"distances_to_the_nearest_counter_ions_Å": [2.15, 2.15, 2.15, 2.28, 2.69], "Bader_charge": 1.98}, "furthest_move_of_a_host_atom": "N, by 0.33 Å"}}, "from_the_last_filled_level_to_the_first_empty_one_on_the_k-mesh_deep_in_A_deep_in_B_and_at_the_lowest_place_eV": {"r²SCAN+rVV10": [5.54, 5.54, 5.07], "HSE06": [6.33, 6.33, 5.92], "with_the_walls_and_no_defect": {"r²SCAN+rVV10": 5.59, "HSE06": 6.35}}, "structure_in_r²SCAN+rVV10": {"about": "The atoms within 3.9 Å of the defect at the lowest of the wall's places, in Å from it.", "atoms": ["Y 0.000 0.000 0.000", "N -0.444 -1.352 1.615", "N -0.430 2.072 0.399", "N 0.239 -0.643 -2.042", "N 2.283 -0.002 -0.034", "N -2.692 0.027 0.041", "Al 2.115 -0.597 -1.818", "Al -2.295 -1.215 1.460", "Al -2.285 1.876 0.370", "Al 0.248 -2.974 1.087", "Al 0.254 2.394 2.090", "Al 0.253 3.049 -1.004", "Al 0.246 -0.616 3.152", "Al -0.413 -2.329 -2.189", "Al -0.418 0.617 -3.188", "Al 2.762 -1.160 1.349", "Al 2.769 1.762 0.321", "Al -2.891 -0.576 -1.775", "N -0.304 -3.423 -0.665", "N -0.341 1.166 3.406", "N 0.152 2.358 -2.775", "N 2.147 -2.921 1.030", "N 2.155 2.349 2.031", "N 2.149 -0.586 3.059", "N 2.169 2.956 -1.002"]}, "run_times": ["r²SCAN+rVV10 relaxation of the unit cell in our DFT code, with starts or steps proposed by the learned potential PET-MAD, and its Berry phases (4 atoms): 26 s on 8 vCPUs (AMD EPYC).", "r²SCAN+rVV10 relaxations and elastic bands of a clean wall in our DFT code, with starts or steps proposed by the learned potential PET-MAD (108 atoms): 710 s on 8 vCPUs (AMD EPYC).", "r²SCAN+rVV10 single points in our DFT code, with a search for lower electronic states, 3 runs (108 to 216 atoms): 142 to 1,831 s each on 8 vCPUs (AMD EPYC).", "r²SCAN+rVV10 relaxations and elastic bands of the clean wall in the defect's cell, in our DFT code, with starts or steps proposed by the learned potential PET-MAD (216 atoms): 2,170 s on 16 vCPUs (AMD EPYC).", "r²SCAN+rVV10 relaxations of the defect with the wall at one place, in our DFT code, with starts or steps proposed by the learned potential PET-MAD, 10 runs (216 atoms): 131 to 222 s each on 8 vCPUs (AMD EPYC).", "r²SCAN+rVV10 relaxations in our DFT code, where the defect's forms at the wall's places differed, from each other's: 6 s on 8 vCPUs (AMD EPYC).", "r²SCAN+rVV10 elastic bands of one step of the wall, in our DFT code, with starts or steps proposed by the learned potential PET-MAD, 7 runs (216 atoms): 750 to 1,384 s each on 8 vCPUs (AMD EPYC).", "r²SCAN relaxation of the unit cell in our DFT code, with starts or steps proposed by the learned potential PET-MAD, and its Berry phases (4 atoms): 22 s on 8 vCPUs (AMD EPYC).", "r²SCAN single points in our DFT code, with a search for lower electronic states, 2 runs (216 atoms): 356 to 1,470 s each on 8 vCPUs (AMD EPYC).", "PBEsol relaxation of the unit cell in our DFT code, with starts or steps proposed by the learned potential PET-MAD, and its Berry phases (4 atoms): 20 s on 8 vCPUs (AMD EPYC).", "PBEsol single points in our DFT code, with a search for lower electronic states, 2 runs (216 atoms): 223 to 532 s each on 8 vCPUs (AMD EPYC).", "LDA relaxation of the unit cell in our DFT code, with starts or steps proposed by the learned potential PET-MAD, and its Berry phases (4 atoms): 17 s on 8 vCPUs (AMD EPYC).", "LDA single points in our DFT code, with a search for lower electronic states, 2 runs (216 atoms): 212 to 424 s each on 8 vCPUs (AMD EPYC).", "HSE06 relaxation of the unit cell in our DFT code, with starts or steps proposed by the learned potential PET-MAD (4 atoms): 19 s on 8 vCPUs (AMD EPYC).", "HSE06 single points in our DFT code, with a search for lower electronic states, 2 runs (216 atoms): 95 to 180 s each on one H200."]}